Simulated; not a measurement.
{"formula": "Ba2Au3In4Sn", "space_group": "P-4m2", "property": "Mössbauer parameters", "of": {"nucleus": "197Au"}, "method": {"name": "r²SCAN", "program": "dft", "known_error": "Those of linear gold(I) were 11 to 38% too small, and those of square-planar gold(III) up to 1.9 mm/s off, most of all where the measured one is near zero."}, "notes": ["Spin–orbit coupling is left out, which can move the gradients at and beside Au, In and Sn. In our tests it moved some heavy elements' by next to nothing, and Bi's in Bi₂Se₃ by over half.", "The line was fitted to shifts from −1.47 to +2.45 mm/s, so one outside that range may be further off."], "caution": "Some of these results are doubtful; see the notes after them.", "values": {"sites": {"Au1": {"isomer_shift_mm_per_s": null, "quadrupole_splitting_mm_per_s": -0.92, "Vzz_1e21_V_per_m2": -8.71, "asymmetry": 0, "Vzz_axis": "along c"}, "Au2": {"isomer_shift_mm_per_s": null, "quadrupole_splitting_mm_per_s": -0.4, "Vzz_1e21_V_per_m2": -3.63, "asymmetry": 0.46, "Vzz_axis": "along c (towards a neighbouring In)"}}}, "structure": {"cell": {"a": 4.818, "c": 11.665}, "sites": [["Ba", "2g", 0, 0.5, 0.2525], ["Au", "1a", 0, 0, 0], ["Au", "2g", 0, 0.5, 0.6257], ["In", "1c", 0.5, 0.5, 0.5], ["In", "1d", 0, 0, 0.5], ["In", "2g", 0, 0.5, 0.8602], ["Sn", "1b", 0.5, 0.5, 0]], "relaxed_in": "r²SCAN", "starting_structure": "a calculated one from the Alexandria database"}, "ground_state": {"method": "r²SCAN", "program": "dft", "energy_above_hull_meV_per_atom": 30, "magnetic_order": "none"}, "notes_on_the_results": {"notes": ["The parameters are for atoms at rest. Velocities are for the γ ray of 77.3 keV. The splitting has the sign of eQVzz, for the ground level's tabulated quadrupole moment Q of +547 mb (Stone, IAEA, INDC(NDS)-0833, 2021). A site's number counts its element's sites in the structure's order.", "At Au1 the isomer shift comes out as +3.19 mm/s.", "At Au2 the isomer shift comes out as +3.94 mm/s.", "At Au2, a coarser mesh of k-points changes the quadrupole splitting by 0.04 mm/s.", "By Löwdin's projections in the DFT code, Au1's d orbitals hold 9.69 electrons, and dxy + dx²−y² − (dxz + dyz)/2 − dz² is +0.01, with z along the axis of Vzz; Au2's d orbitals hold 9.63 electrons, and dxy + dx²−y² − (dxz + dyz)/2 − dz² is −0.01, with z along the axis of Vzz. These counts move charge from anions to cations, so they compare only between sites with like neighbours, and to about 0.03 electron. A positive imbalance makes Vzz more positive, but uneven p orbitals, which aren't counted, often outweigh it.", "The isomer shift is against a source in Pt, from the density at the nucleus by a straight line that is fitted to the measured shifts of 12 sites. It misses those by nearly a fifth of their range, so the shift isn't given as a value."]}, "run_times": {"this_property": ["r²SCAN single point with electric field gradients (10 atoms, 1,440 k-points): 99 s on 4 vCPUs (Intel Xeon).", "r²SCAN single point with electric field gradients on a coarser k-mesh as a check (10 atoms, 726 k-points): 43 s on 4 vCPUs (Intel Xeon).", "r²SCAN single point (10 atoms, 300 k-points): 34 s on 4 vCPUs (AMD EPYC).", "Together these used 12 vCPU-minutes."]}}